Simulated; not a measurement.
{"formula": "RbNaFe2I8", "space_group": "P-3", "property": "relaxed structure and formation energy", "method": {"name": "r²SCAN+U+rVV10 (U = 2.5 eV on Fe)", "program": "our DFT code", "known_error": "On oxides and halides with a U in our tests, it missed measured formation enthalpies by 0.03 eV per atom and volumes by 2% on average. Its competing phases and elements may have used any of our builds. Put on one zero, their energies agreed within 0.13 meV per atom in nine of ten, but about one magnetic run in fifty ended in another state."}, "notes": ["A learned potential took the relaxation's first steps, and DFT finished it. No distortion of lower symmetry was looked for, except any that an order of spins or orbitals brings, so the crystal may be unstable against one.", "The values with spin–orbit coupling rest on a further run, with no atom moved and the spins started along c. All the others leave it out. In our tests on six compounds, our DFT code and VASP differed by 0.01 eV per atom on average in the coupling's effect on the formation energy.", "The hull is built from a list of measured and predicted phases of these elements, in the same method. Most of those were relaxed by a learned potential and then loosely by DFT, which in a few left the potential's cell as it was.", "The energies of the metals with a U, and of O₂, F₂ and Cl₂, each have a shift that is fitted to measured formation enthalpies.", "A label such as I1 counts that element's sites, in the structure's order.", "The formation energy is relative to bcc Rb, bcc Na, Fe's fitted energy and solid I₂.", "Our list of phases has no other structure of this formula, so none was compared.", "Its gap is called direct or indirect in the zone of the magnetic cell, which is twice as large as the crystal's primitive cell and folds its bands.", "In our tests on five chlorides and bromides, the gap in r²SCAN with a U was up to 1.5 eV too narrow.", "With spin–orbit coupling a gap in r²SCAN+U+rVV10 is usually too narrow, so it needn't be nearer the real one than the gap without.", "r²SCAN+U+rVV10 can choose the wrong magnetic order, or give one to a crystal that really has none."], "caution": "Some of these results are doubtful; see the notes after them.", "structure": {"cell": {"a": 7.294, "c": 10.519}, "sites": [["Rb", "1a", 0, 0, 0], ["Na", "1b", 0, 0, 0.5], ["Fe", "2d", "1/3", "2/3", 0.2449], ["I", "2d", "1/3", "2/3", 0.0024], ["I", "6g", -0.0067, 0.3371, 0.3179]], "relaxed_in": "r²SCAN+U+rVV10 (U = 2.5 eV on Fe)", "before_relaxation": {"source": "a calculated one from the Alexandria database", "space_group": "P-3", "cell": {"a": 7.486, "c": 11.005}, "sites": [["Rb", "1a", 0, 0, 0], ["Na", "1b", 0, 0, 0.5], ["Fe", "2d", "1/3", "2/3", 0.2417], ["I", "2d", "1/3", "2/3", 0.0098], ["I", "6g", 0.008, 0.341, 0.3137]]}}, "values": {"formation_energy_eV_per_atom": -0.702, "energy_above_hull_meV_per_atom": 61, "band_gap_eV": 1.59, "gap_is_direct": false, "least_direct_gap_eV": 1.61, "density_g_per_cm3": 4.23, "volume_Å3_per_atom": 40.39, "magnetic_order": "antiferromagnetic", "kind_of_order_is_decided_in_this_method": true, "net_moment_μB_per_formula_unit": 0.0, "formation_energy_with_spin_orbit_eV_per_atom": -0.691, "band_gap_with_spin_orbit_eV": 1.41, "dimensions_of_bonding": 3, "is_polar": false, "nearest_neighbours_Å": {"Fe–I": 2.55, "Na–I": 3.14, "Rb–I": 4.17}, "neighbours": {"Rb": "12 I (6 at 4.17 and 6 at 4.21 Å) [RbI₁₂ cuboctahedron]", "Na": "6 I at 3.14 Å [NaI₆ octahedron, angles 87 to 93°]", "Fe": "4 I (1 at 2.55 and 3 at 2.56 Å) [FeI₄ tetrahedron]", "I1": "1 Fe at 2.55 Å and 3 Rb at 4.21 Å", "I2": "1 Fe at 2.56 Å, 1 Na at 3.14 Å and 1 Rb at 4.17 Å"}, "lowest_mixture_of_other_formulas": [{"formula": "FeI2", "space_group": "C2/m", "share_of_atoms": 0.5, "formation_energy_eV_per_atom": -0.431, "structure_is_from": "the Materials Project"}, {"formula": "RbI3", "space_group": "Pnma", "share_of_atoms": 0.333, "formation_energy_eV_per_atom": -0.905, "structure_is_from": "the Materials Project"}, {"formula": "NaI", "space_group": "Fm-3m", "share_of_atoms": 0.167, "formation_energy_eV_per_atom": -1.472, "structure_is_from": "the Materials Project"}], "energy_above_that_mixture_meV_per_atom": 61}, "notes_on_the_results": {"notes": ["Through its 6 I, Na shares corners with 6 Fe. Through its 4 I, Fe shares corners with 3 Na. That count leaves out Rb.", "In its magnetic order, a distortion shifts atoms by up to 0.01 Å, which is averaged out in the structure that is given.", "Occupations of the d shells' natural orbitals, out of 1 for each spin, with U = 2.5 eV on Fe: Fe, majority 1.00 × 5 and minority 0.32, 0.31, 0.30, 0.11 × 2.", "Its band edges weren't searched for again with spin–orbit coupling, so its gap with that may be too wide."]}, "run_times": {"relaxation_and_ground_state": ["The learned potential PET-OMat, first guess at the structure, which DFT may not use (12 atoms): 9 s on 4 vCPUs (AMD EPYC).", "Our DFT code, r²SCAN+U+rVV10 single point, 5 runs (12 atoms, spin-polarised): from 16 s (18 k-points) to 31 s (24 k-points) on 4 vCPUs, summing to 1.7 min.", "Our DFT code, r²SCAN+U+rVV10 single point, 6 runs (24 atoms, spin-polarised, light settings): from 6 s (9 k-points) to 37 s (16 k-points) on 16 vCPUs, summing to 91 s.", "Our DFT code, r²SCAN+U+rVV10 relaxation, 4 runs (spin-polarised): from 14 s (12 atoms, 81 k-points, 2 steps) to 4.3 min (24 atoms, 48 k-points, 4 steps) on 16 vCPUs, summing to 5.2 min.", "Our DFT code, r²SCAN+U+rVV10 single point (12 atoms, 18 k-points, light settings): 37 s on 4 vCPUs (AMD EPYC).", "Our DFT code, r²SCAN+U+rVV10 single point with band energies, 4 runs (24 atoms, spin-polarised): from 46 s (8 k-points, bands at 13 k-points) to 2.6 min (48 k-points, bands at 104 k-points) on 16 vCPUs, summing to 6.5 min.", "Our DFT code, r²SCAN+U+rVV10+SOC single point with band energies (24 atoms, 8 k-points, bands at 13 k-points): 79 s on 16 vCPUs (AMD EPYC).", "Together these used 4.1 vCPU-hours."]}}